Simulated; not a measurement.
{"formula": "PbS", "space_group": "P6_3/m", "property": "spin–orbit splittings at the band edges", "method": {"name": "r²SCAN with spin–orbit coupling", "program": "dft", "known_error": "In our tests on 11 semiconductors with no atom heavier than tellurium, r²SCAN's split-off energies were typically 5% under the measured ones (in Carrier and Wei, arXiv:cond-mat/0403409), while its gaps are usually too narrow, and its spin splittings have had only one test against measurement (Sakano et al., arXiv:1205.3005)."}, "notes": ["The bands, and so the gap, were made self-consistent with spin–orbit coupling, with no atom moved.", "The crystal has an inversion, which with time reversal keeps every level twofold, so no band's spins are split.", "Coordinates of k are in the reciprocal axes of the conventional cell.", "The remaining notes are on the crystal's structure and ground state.", "Without spin–orbit coupling, the gap in r²SCAN+rVV10 of a compound of Pb, Bi or Po can be far wider than the real one, as it is in PbTe and Bi₂Te₃.", "With spin–orbit coupling a gap in r²SCAN+rVV10 is usually too narrow, so it needn't be nearer the real one than the gap without."], "caution": "The crystal's structure or ground state is in some doubt; see the notes after the results.", "structure": {"cell": {"a": 8.304, "c": 5.896}, "sites": [["Pb", "6h", 0.075, 0.377, 0.25], ["S", "6h", 0.3422, 0.2625, 0.25]], "relaxed_in": "r²SCAN+rVV10", "starting_structure": "a calculated one from the Alexandria database"}, "values": {"r²SCAN_gap_without_the_coupling_eV": 1.68, "r²SCAN_gap_with_the_coupling_eV": 1.29, "valence_top_at": "near k = (0, 0, 0.47)", "conduction_bottom_at": "near k = (0.08, 0.12, 0.42)", "valence_spin_splitting_meV": 0, "valence_spin_splitting_coefficient_α_eV_Å": 0, "conduction_spin_splitting_meV": 0, "conduction_spin_splitting_coefficient_α_eV_Å": 0}, "measured": ["Measured on PbS (galena, Fm-3m): band gap 0.4 eV.", "Measured on PbS (Fm-3m): band gap 0.41 eV (powder, diffuse reflectance).", "Measured on PbS (phase not stated): band gap 0.41 eV (direct, bulk)."], "ground_state": {"method": "r²SCAN+rVV10", "program": "dft", "energy_above_hull_meV_per_atom": 131, "magnetic_order": "none"}, "notes_on_the_results": {"notes": ["Without the coupling, neither edge is a threefold level that lies clear of the other bands, so no split-off energy is given.", "The remaining notes are on the crystal's structure and ground state.", "The crystal's relaxation moved far from the starting structure.", "The crystal lies 131 meV per atom above another structure of this formula, a measured one (COD 9013402) in space group Fm-3m."]}, "run_times": {"this_property": ["r²SCAN single point, 2 runs (12 atoms): 6 s (36 k-points) and 11 s (175 k-points) on 4 vCPUs.", "r²SCAN single point with band energies, 2 runs (12 atoms, 36 k-points): 6 s (bands at 56 k-points) and 7 s (bands at 53 k-points) on 16 vCPUs (AMD EPYC).", "r²SCAN single point with band energies, 2 runs (12 atoms, 36 k-points): 10 s (bands at 14 k-points) and 14 s (bands at 39 k-points) on 4 vCPUs (AMD EPYC).", "r²SCAN+SOC single point with band energies (12 atoms, 36 k-points, with a search for the band edges over many further k-points): 13 s on 16 vCPUs (AMD EPYC).", "Together these used 9.7 vCPU-minutes."]}}